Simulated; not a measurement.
{"formula": "KCdCl3", "space_group": "Pnma", "property": "surface energy and band edges", "of": {"face": "(0 0 1)", "termination": "Cl, with Cd at 0.66 Å beneath it as cut"}, "method": {"name": "r²SCAN+rVV10 on a slab, with HSE06 for the band edges that are marked so", "program": "dft", "known_error": "In our tests on ten faces, ionisation energies were on average 0.4 eV off in HSE06 and 0.8 in r²SCAN, and up to 1.1 and 1.7 too low (MgO), and seven faces' affinities 0.3 and 0.4 eV off on average, and up to 0.9 and 1.2; the surface energy is untested."}, "notes": ["The band edges are the crystal's own, and leave out the face's states in the gap.", "The cut breaks 17.3 Cd–Cl (2.64 to 2.66 Å) and 5.8 K–Cl (3.42 Å) bonds per nm², for the two new faces together.", "The slab is bare and stoichiometric. A learned potential (PET-OMat) chose its cut and starting positions, from which r²SCAN+rVV10 relaxed it, with its middle held. A reconstruction may have been missed.", "The remaining notes are on the crystal's structure and ground state.", "The gap of a halide in r²SCAN+rVV10 is typically 25 to 35% too narrow, by our tests."], "caution": "Some of these results are doubtful; see the notes after them.", "values": {"surface_energy_J_per_m2": 0.44, "ionisation_energy_eV": 8.2, "electron_affinity_eV": 3.91, "ionisation_energy_hse06_eV": 8.75, "electron_affinity_hse06_eV": 3.68, "gap_at_face_eV": 3.83, "filled_surface_states_above_valence_top_eV": 0.45, "tensile_surface_stress_averaged_over_directions_N_per_m": 0.0, "outer_atoms_move_out_from_slab_middle_A": {"Cl": -0.04}}, "structure": {"cell": {"a": 8.687, "b": 3.985, "c": 14.473}, "sites": [["K", "4c", 0.0766, 0.25, 0.1771], ["Cd", "4c", 0.3282, 0.25, 0.9441], ["Cl", "4c", 0.2034, 0.25, 0.7873], ["Cl", "4c", 0.3372, 0.25, 0.5104], ["Cl", "4c", 0.4776, 0.25, 0.1043]], "relaxed_in": "r²SCAN+rVV10", "starting_structure": "a calculated one from the Materials Project", "slab": {"atoms": 40, "thickness_A": 28.9, "surface_cell": {"a": 3.98, "b": 8.69, "gamma": 90.0}}}, "ground_state": {"method": "r²SCAN+rVV10", "program": "dft", "energy_above_hull_meV_per_atom": 0, "magnetic_order": "none"}, "notes_on_the_results": {"notes": ["Relaxing forms new Cd–Cl bonds of 2.42 Å in place of severed ones.", "It moves Cl atoms by up to 1.6 Å, so the values are of a face that has rearranged, and may no longer end as it was cut.", "Another cut of this face gives 0.32 J/m²."]}, "run_times": {"this_property": ["The learned potential PET-OMat, first guess at the structure, which DFT may not use (20 atoms): 10 s on 4 vCPUs (AMD EPYC).", "The learned potential PET-OMat, screening and relaxations of candidate slabs, 3 runs (at most 128 atoms): from 33 s (1 face) to 6.0 min (14 faces) on 16 vCPUs, summing to 8.6 min.", "r²SCAN+rVV10 relaxation in a fixed cell, 8 runs (cell with vacuum): from 15 s (40 atoms, 5 k-points, 5 steps) to 52 s (40 atoms, 10 k-points, 6 steps) on 16 vCPUs, summing to 3.8 min.", "r²SCAN+rVV10 single point, 9 runs (cell with vacuum): from 9 s (40 atoms, 4 k-points) to 53 s (60 atoms, 12 k-points) on 16 vCPUs, summing to 3.7 min.", "r²SCAN+rVV10 single point, 6 runs (20 atoms): from 15 s (36 k-points) to 27 s (18 k-points, cell with vacuum) on 4 vCPUs (AMD EPYC), summing to 1.9 min.", "r²SCAN+rVV10 single point with band energies, 4 runs (cell with vacuum): from 64 s (60 atoms, 12 k-points, bands at 21 k-points) to 2.1 min (40 atoms, 18 k-points, bands at 26 k-points) on 16 vCPUs, summing to 5.9 min.", "r²SCAN+rVV10 single point with band energies, 2 runs (20 atoms, bands at 1 k-point): 10 s (18 k-points) and 13 s (24 k-points) on 4 vCPUs (AMD EPYC).", "HSE06 single point with band energies (20 atoms, 18 k-points, bands at 2 k-points): 23 s on 16 vCPUs (AMD EPYC).", "HSE06 single point, 4 runs (cell with vacuum): from 42 s (20 atoms, 8 k-points) to 75 s (40 atoms, 4 k-points) on 16 vCPUs, summing to 4.0 min.", "Together these used 7.2 vCPU-hours.", "These runs were for 4 cuts of its faces together."]}}